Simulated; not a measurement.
{"formula": "Na2V3F8", "space_group": "C2/m", "property": "refractive index and optical absorption", "method": {"name": "r²SCAN+U by independent particles, moved to HSE06's gap, without excitons, local fields, phonons or spin–orbit coupling", "program": "dft", "known_error": "We have no test on magnets, and in our tests on 54 other crystals with direct gaps over 1.2 eV, it missed the refractive index measured below the gap by 3% on average."}, "notes": ["In a magnet one shift for all transitions is crude, and those within an ion's own shell, which colour many such crystals, are missing.", "The onsets share the error of HSE06's gap. In our tests on 44 magnetic insulators of 3d metals, HSE06 missed the measured gap, mostly an edge of absorption, by 0.7 eV on average, and was usually too wide.", "The remaining notes are on the crystal's structure and ground state.", "In our tests on five chlorides and bromides, the gap in r²SCAN with a U was up to 1.5 eV too narrow. We have tested no fluoride, whose gap may be several eV too narrow.", "r²SCAN+U can choose the wrong magnetic order, or give one to a crystal that really has none."], "structure": {"cell": {"a": 11.192, "b": 6.308, "c": 5.275, "beta": 109.32}, "sites": [["Na", "4i", 0.2777, 0, 0.8508], ["V", "2a", 0, 0, 0], ["V", "4h", 0, 0.2587, 0.5], ["F", "4i", 0.1026, 0, 0.4162], ["F", "4i", 0.3936, 0, 0.577], ["F", "8j", 0.1131, 0.2247, 0.8999]], "relaxed_in": "r²SCAN+U (U = 1 eV on V)", "starting_structure": "a calculated one from the Alexandria database"}, "values": {"refractive_index_at_long_wavelengths": 1.47, "electronic_permittivity": 2.15, "refractive_index_at_589_nm": 1.48, "refractive_index_at_589_nm_by_polarisation": {"perpendicular to the bc plane": 1.45, "along b": 1.49, "along c": 1.49}, "birefringence_at_long_wavelengths": 0.035, "birefringence_at_589_nm": 0.039, "abbe_number": 59, "onset_of_direct_absorption_at_1_per_μm_eV": 5.12, "onset_above_band_gap_eV": 1.63, "onset_of_direct_absorption_at_10_per_μm_eV": 5.73, "direct_absorption_at_589_nm_per_μm": 0, "efficiency_of_an_ideal_solar_cell_0.5_μm_thick_by_direct_absorption_percent": 0.0}, "ground_state": {"method": "r²SCAN+U", "program": "dft", "energy_above_hull_meV_per_atom": 33, "magnetic_order": "antiferromagnetic"}, "notes_on_the_results": {"notes": ["Every transition is moved up by 0.98 eV, which makes the least direct gap 3.50 eV, as in HSE06. That is also its band gap, to within 0.02 eV.", "The transition across r²SCAN+U's least direct gap is forbidden or nearly so: its Kane energy 2|p|²/m is under 0.01 eV. No transition at that point up to 3.0 eV higher has a mean Kane energy of 1 eV.", "Direct absorption that is under 1 per μm, but can still matter in a thick piece, begins at the least direct gap of 3.50 eV.", "Some polarisation reaches 1 per μm at 4.77 eV, and each has done so by 5.14 eV. But they don't all reach it at once until 5.70 eV.", "Up to 11 eV, the mean ε₂, smoothed by 0.1 eV, has a peak of 0.78 at 5.8 eV."]}, "run_times": {"this_property": ["HSE06 single point with band energies (26 atoms, 24 k-points, bands at 4 k-points, spin-polarised): 67 s on 16 vCPUs (Intel Xeon).", "r²SCAN+U single point with independent-particle optics (26 atoms, 126 k-points, 220 bands, k·p interpolation between the k-points, spin-polarised): 3.2 min on 16 vCPUs (Intel Xeon).", "r²SCAN+U single point with independent-particle optics (26 atoms, 126 k-points, 1 k-point for the optics, 71 empty bands, spin-polarised): 2.5 min on 16 vCPUs (Intel Xeon).", "Together these used 1.8 vCPU-hours."]}}